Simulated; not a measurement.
{"property": "migration barrier of a dopant or an impurity", "host": "BeO", "host_structure": "wurtzite", "guest": "Ag", "defect": "interstitial Ag", "charge": 1, "unpaired_electrons": 0, "choice_of_charge": "A rough first look in r²SCAN tried the charges +2, +1 and 0. This one was taken as the lowest of those over part of the gap. It needn't be the stable one at a given Fermi level.", "definition": "The highest point of the lowest path that was found on which the guest can travel without end in at least one direction, counted from the defect's lowest form (a form is a relaxed local minimum), at a fixed charge and spin. As for diffusion in equilibrium, the path needn't pass through that form, though a guest that starts there has to get out of it first. The guest may take a host atom's site while that atom stays beside it (within 3.3 Å for the lowest form, unless the path has a lower one, and about 4.6 Å on the way, or 0.3 Å more in the larger cell). It leaves out the energy to form the defect, and any trapping at others.", "method": "Plane-wave PAW DFT in our DFT code, on the host's r²SCAN lattice, with the supercell fixed and all atoms free. Forms were relaxed from many starts and joined by climbing-image elastic bands, in r²SCAN at 420 eV, in 144 sites with one mean-value k-point. The search then went on from its low forms and hops in 432 sites with the Γ point. In all it took 130 relaxations and 107 bands in r²SCAN. r²SCAN's barrier is from single points on the deciding structures, at 520 eV with one mean-value k-point. HSE06's adds to each of those the change from r²SCAN to HSE06 in the 144-site cell, where both relaxed the forms and the bands. HSE06 had no search of its own. The barrier has no spin polarisation. Single points at 420 eV, with the searches' k-points, then tested the lowest form and the highest saddle against r²SCAN's triplet and, if that lay under 2.5 eV above, against a start with opposite spins. Warnings about magnetism can come from those. A charged cell has a uniform background, and no correction, which would nearly cancel in a barrier. There is no zero-point, thermal, spin–orbit or added dispersion term.", "known_errors": "Against measured barriers of interstitials, r²SCAN missed 13 in covalent semiconductors, mostly silicon, by 0.11 eV on average (at worst 0.75 too low); 5 of H, Li and He in TiO₂, SnO₂ and In₂O₃ by 0.42 eV on average (at worst 1.15 too low); and 10 loosely measured ones, most in nitrides, by 0.43 eV on average (at worst 1.15 too low). HSE06 did about as well. None was of a halogen or in HfO₂, ZrO₂ or Al₂O₃, and a measured barrier can include trapping or be along a harder direction. The search can miss a lower form or path. A second one, with other random starts and twice the effort, moved 3 of 97 barriers by over 0.1 eV. VASP, on the same structures, came within 0.02 eV of 18 r²SCAN barriers of closed-shell defects in hosts with a gap, on average, and 0.11 at worst.", "doubts": ["Some of these results are doubtful; see the notes after them."], "migration_barrier_eV": {"r2SCAN": 0.84, "HSE06": 0.81}, "r2SCAN_barrier_is_for_travel": "within the (0 0 1) plane", "directions": {"about": "These are r²SCAN's as relaxed, and those by extent count from form A. Directions and planes are in the conventional cell, and stand for their equivalents, which together may span more dimensions than one path does. All but the lowest had a lighter search, and so are upper bounds.", "r2SCAN_barriers_by_extent_of_travel_eV": {"within the (0 0 1) plane": 0.84, "in all three dimensions": 1.18}, "if_it_never_rests_on_a_host_site": {"r2SCAN_barrier_eV": 0.37, "from_a_form_whose_r2SCAN_energy_is_eV": 0.47, "which_is": "Ag 0.9 Å from a site of Be, with a displaced Be atom 2.0 Å from it. Nearest to the guest are 3 O at 1.92 to 2.11 Å, 1 Be at 1.99 Å and 2 Be at 2.29 Å."}}, "path": {"about": "Structures and energies here are r²SCAN's as relaxed, before the final single points, and energies count from form A. A letter stands for all of a form's copies by symmetry, and a hop may be taken either way. Up to five of the lowest forms are listed, with those on the path. Other atoms than those named may lie well off their sites.", "forms": {"A": {"r2SCAN_energy_eV": 0.0, "is": "Ag on a site of Be, with a displaced Be atom 2.1 Å from it. Nearest to the guest are 4 O at 2.02 to 2.15 Å and 1 Be at 2.11 Å."}, "B": {"r2SCAN_energy_eV": 0.03, "is": "Ag 0.4 Å from a site of Be, with a displaced Be atom 2.2 Å from it. Nearest to the guest are 2 O at 1.99 Å, 1 Be at 2.16 Å, 2 O at 2.24 Å and 1 Be at 2.43 Å."}, "C": {"r2SCAN_energy_eV": 0.13, "is": "Ag on a site of Be, with a displaced Be atom 2.2 Å from it. Nearest to the guest are 4 O at 2.05 to 2.10 Å and 1 Be at 2.18 Å."}, "D": {"r2SCAN_energy_eV": 0.23, "is": "Ag 0.6 Å from a site of Be, with a displaced Be atom 2.0 Å from it. Nearest to the guest are 2 O at 1.95 to 1.99 Å, 1 Be at 2.02 Å, 2 O at 2.31 Å and 1 Be at 2.34 Å."}, "E": {"r2SCAN_energy_eV": 0.4, "is": "Ag 0.4 Å from a site of Be, with a displaced Be atom 2.1 Å from it. Nearest to the guest are 4 O at 2.01 to 2.32 Å, 1 Be at 2.14 Å and 2 Be at 2.47 Å."}, "F": {"r2SCAN_energy_eV": 0.47, "is": "Ag 0.9 Å from a site of Be, with a displaced Be atom 2.0 Å from it. Nearest to the guest are 3 O at 1.92 to 2.11 Å, 1 Be at 1.99 Å and 2 Be at 2.29 Å."}, "G": {"r2SCAN_energy_eV": 0.64, "is": "Ag between the sites. Nearest to the guest are 3 O at 2.01 to 2.06 Å, 3 Be at 2.11 to 2.22 Å, 2 O at 2.44 Å and 1 Be at 2.44 Å."}, "H": {"r2SCAN_energy_eV": 0.81, "is": "Ag between the sites, with a displaced Be atom 2.1 Å from it. Nearest to the guest are 2 O at 1.92 to 1.95 Å, 4 Be at 2.09 to 2.36 Å and 2 O at 2.39 Å."}}, "hops": [{"hop": 1, "between": ["B", "F"], "largest_moves": "Be by 1.5 Å and Ag by 0.7 Å", "r2SCAN_energies_along_it_eV": [0.03, 0.22, 0.29, 0.47, 0.47]}, {"hop": 2, "between": ["B", "G"], "largest_moves": "Be by 1.4 Å and Ag by 1.1 Å", "r2SCAN_energies_along_it_eV": [0.03, 0.23, 0.3, 0.52, 0.73, 0.64]}, {"hop": 3, "between": ["G", "H"], "largest_moves": "Be by 0.8 Å and Ag by 0.8 Å", "r2SCAN_energies_along_it_eV": [0.64, 0.75, 0.84, 0.82, 0.81], "is_the_highest": true}], "a_sequence_of_hops_that_repeats": [1, 1, 2, 3, 3, 2], "at_the_highest_saddle": "Nearest to the guest are 3 O at 1.94 to 2.17 Å and 3 Be at 2.07 to 2.25 Å.", "r2SCAN_top_of_the_lowest_path_found_that_passes_through_A_as_relaxed_eV": 0.94}, "r2SCAN_as_relaxed_by_sites_in_the_supercell_eV": {"144": 0.91, "432": 0.84, "144, for the larger cell's form and saddle": 0.84}, "structures": {"about": "The cells are the host's r²SCAN ones. The atoms are those within 4.5 Å of the guest, in Å from it, as r²SCAN relaxed them. The saddle needn't lie beside the lowest form.", "space_group": "P6_3mc (186)", "conventional_cell_ang": [[2.69, 0.0, 0.0], [-1.345, 2.33, 0.0], [0.0, 0.0, 4.37]], "supercell_ang": [[0.0, 13.979, 0.0], [-12.106, 6.99, 0.0], [0.0, 0.0, 17.479]], "lowest_form": ["Ag 0.00 0.00 0.00", "O -1.67 -0.96 -0.62", "O 0.09 2.00 -0.59", "O 1.78 -0.92 -0.59", "Be 1.39 0.80 1.36", "O 0.20 0.11 2.14", "O 0.09 0.05 -2.62", "Be -1.35 -0.78 -2.17", "Be -2.70 0.02 0.05", "Be -1.34 -2.35 0.05", "Be 0.08 1.68 -2.17", "Be 1.49 -0.77 -2.17", "Be -1.28 2.47 0.06", "Be 1.50 -2.34 0.06", "Be -1.29 -0.75 2.35", "Be 1.45 2.53 -0.09", "Be 2.92 -0.01 -0.09", "Be -0.05 1.71 2.49", "Be 1.45 -0.90 2.49", "O -2.60 1.60 -0.46", "O 0.09 -3.05 -0.46", "O -2.58 0.05 1.74", "O -1.25 -2.26 1.74", "O -1.27 2.40 1.76", "O 1.44 -2.30 1.76", "O 1.44 2.31 1.74", "O 2.72 0.09 1.74", "O 2.77 1.60 -0.46", "Be -2.61 1.61 -2.13", "Be 0.09 -3.07 -2.13", "O -2.64 0.07 -2.69", "O -1.26 -2.33 -2.69", "O -1.28 2.40 -2.68", "O 1.44 -2.32 -2.68", "Be -2.62 1.61 2.28", "Be 0.08 -3.08 2.28", "Be 2.79 1.61 -2.16", "O 1.46 2.41 -2.67", "O 2.82 0.06 -2.67", "Be 2.92 1.69 2.40", "O -4.06 -0.73 -0.45", "O -2.66 -3.15 -0.45", "O -1.27 -0.73 3.98", "O -1.30 4.01 -0.45", "O 2.83 -3.13 -0.45", "Be 0.09 0.05 -4.28", "O 1.48 4.04 -0.47", "O 4.24 -0.74 -0.47", "O 0.08 1.66 4.05", "O 1.47 -0.76 4.05"], "highest_saddle": ["Ag 0.00 0.00 0.00", "O -0.37 1.68 0.90", "O -0.36 -1.15 -1.58", "Be -0.38 1.91 -0.69", "Be -0.35 -1.26 1.69", "O 1.05 -1.60 1.01", "Be 1.06 -1.65 -1.10", "O -1.71 -1.55 0.90", "Be -1.73 -1.59 -0.87", "O 1.06 1.85 -1.33", "O 2.31 0.93 0.88", "Be 1.07 1.91 1.49", "Be 2.35 0.94 -0.78", "O 2.32 -0.67 -1.34", "Be 2.35 -0.68 1.46", "O -1.77 1.84 -1.33", "Be -1.79 1.89 1.47", "Be -0.36 -0.73 -3.09", "O -0.35 -0.68 3.11", "Be -3.02 0.92 -0.77", "O -3.00 0.93 0.88", "O -3.00 -0.66 -1.32", "Be -3.02 -0.65 1.42", "Be 1.00 1.70 -2.99", "O 1.05 -3.16 -1.36", "O -0.35 0.89 -3.47", "Be 1.05 -3.13 1.44", "O 1.02 1.72 3.09", "Be 1.14 3.42 -0.75", "O 1.11 3.44 0.88", "Be -0.35 0.94 3.59", "O -1.74 -3.12 -1.33", "Be -1.74 -3.10 1.41", "Be -1.70 1.70 -2.98", "Be 2.35 -0.65 -3.02", "O -0.35 -3.80 0.87", "O -1.71 1.72 3.09", "O 2.35 -0.64 3.09", "Be -0.35 -3.84 -0.79", "Be -1.85 3.42 -0.75", "O -1.81 3.44 0.88", "O 1.04 -1.47 -3.56", "Be 3.69 -1.44 -0.78", "O 3.68 -1.42 0.88", "Be 1.04 -1.45 3.65", "O -0.35 4.00 -1.27", "O -1.73 -1.47 -3.57", "O 3.69 1.69 -1.31", "Be -1.73 -1.44 3.66", "O 2.34 0.91 -3.50", "Be 3.70 1.70 1.42", "Be -3.03 -0.66 -2.99", "Be -0.35 4.09 1.42", "O -3.03 -0.64 3.07", "Be 2.35 0.92 3.62", "Be 1.01 -3.06 -3.04", "O 1.00 -3.02 3.10"]}, "notes_on_the_results": {"doubts": ["In r²SCAN a form with the displaced host atom further from the guest, or the host further rearranged, lies up to 0.2 eV below the lowest compact form. It isn't the zero here, so the barrier may be too low by that much, or the defect may break up before it travels."]}, "warnings_in_any_run_including_those_set_aside": {"cutoff_below_recommended": "The cutoff of 420 eV is below the recommended 500 eV.", "barrier_in_doubt": "The path is highest at an end point, so it has no barrier, to the accuracy of force_tolerance.", "neb_end_point": "The first end point is at least 0.230 eV higher than another geometry on the same side of the energy maximum, so the barrier from this end point is underestimated."}, "run_times": ["a first look at one charge, with several r²SCAN relaxations side by side, in our DFT code (145 atoms): 304 s on 16 vCPUs (AMD EPYC).", "a stretch of the search, which is many r²SCAN relaxations and elastic bands, in our DFT code, 4 runs (145 to 433 atoms): 1,265 to 6,221 s each on 16 vCPUs (AMD EPYC).", "r²SCAN single point, in our DFT code, 2 runs (145 atoms): 19 to 24 s each on 16 vCPUs (AMD EPYC).", "r²SCAN single point, at the higher cutoff and on the finer mesh, in our DFT code, 7 runs (433 atoms): 66 to 101 s each on 16 vCPUs (AMD EPYC).", "relaxations in r²SCAN and then in HSE06, in our DFT code, 3 runs (145 atoms): 83 to 92 s each on 16 vCPUs (AMD EPYC).", "elastic bands in r²SCAN and then in HSE06, with their ends' relaxations, in our DFT code, 4 runs (145 atoms): 327 to 624 s each on 16 vCPUs (AMD EPYC).", "HSE06 single point, in our DFT code (145 atoms): 50 s on 16 vCPUs (AMD EPYC).", "r²SCAN single points that test a closed shell against spin-polarised states, in our DFT code, 3 runs (145 to 433 atoms): 49 to 175 s each on 16 vCPUs (AMD EPYC)."]}